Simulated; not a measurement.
{"title": "A matched pair for the selective deposition of HfO₂: Hf(NMe₂)₄, with SiMe₃(NMe₂) as the inhibitor, on W(110) and on hydroxylated SiC", "precursor": "Hf(NMe₂)₄ [tetrakis(dimethylamido)hafnium]", "inhibitor": "SiMe₃(NMe₂) [(dimethylamino)trimethylsilane]", "co-reactant": "H₂O [water]", "series": ["Selective deposition: Hf(NMe₂)₄ [tetrakis(dimethylamido)hafnium], after SiMe₃(NMe₂) [(dimethylamino)trimethylsilane], on two surfaces. The first is bare W(110), and the second is each member in turn"], "method": "Plane-wave PAW DFT, on periodic slabs. Learned potentials quenched any glass and proposed the poses and paths, and r²SCAN+rVV10 refined the lowest, so it gives the structures, bond lengths and charges. The other functionals' energies are single points on those structures, with hybrids only where the slab has a gap. A lower pose or path may exist, and only a few sorts of first reaction were searched. On a layer those were up to three sorts at what is left of the surface, and one attack on the inhibitor.", "known_errors": "Such calculations failed our test of whether they predict a measured selectivity. A kinetic rule, which we fixed beforehand, turned their energies into a call of growth on one surface, on the other, or with no selectivity. It was right for 22 of 50 published cases (44%), where always saying “no selectivity” is right for 25. Of the 25 selective cases it got 6 and had 3 backwards, and it called 9 of the other 25 selective. Where all the functionals agreed it was right for 19 of 38. On 24 further cases it got 11, as does that same guess. This tests the slabs, the energies and that rule together, and says nothing of any one energy's accuracy. The simpler comparisons of rates that are given here weren't tested themselves, and neither they nor the methods' agreement should be read as a forecast of whether or where a film grows. Each surface is one small, ideal patch, which is taken to stay as it is. A rate is that of the most reactive site that was found, however scarce, so a face with few such sites can seem as reactive as one with many. Steps, grain boundaries, dirt, later reactions, the precursor's decomposition in the gas and the growth of nuclei are left out, so a ratio of first steps' rates isn't a film's selectivity. This method's transition states missed our check against measurements: r²SCAN+rVV10 put 18 of 19, mostly of small molecules on silicon and metals, lower against the gas than experiments do, and was off by 0.38 eV on average (76% of their mean size, or 3.7 decades in a rate at 250 °C), and rev-vdW-DF2 by 0.30 eV (59%). A second check judged r²SCAN+rVV10's mean errors by pass marks that we fixed beforehand. Its measurements are mostly of small molecules, and its desorptions mostly of weakly bound ones, near 200 K. The 55 free-energy barriers to desorption from metals were 22% off, mostly too high, which passes, but is no better than guessing one value for all (rev-vdW-DF2 was 30% off, mostly too low, and misses). Without Au and Ag r²SCAN+rVV10's error is 32%, which would miss. The 31 on bare oxides and graphite were 18% off, which passes (rev-vdW-DF2 was 29% off, and misses). The 20 prefactors of desorption were 1.5 decades off, mostly too high, which only just passes, but is no better than guessing one value for all. The 16 free-energy barriers to a first reaction on metals were 26% off, mostly too low, which misses (rev-vdW-DF2 was 26% off, mostly too low, and misses). The 14 free-energy barriers to a layer's decomposition on metals were 51% off, mostly too high, which misses, and is no better than guessing one value for all (rev-vdW-DF2 was 50% off, and misses). The worst was four times too high, in a perfect layer that left its fragments no free site, and 3 more layers gave no value. The 10 chances that a precursor reacts at a collision were 4.2 decades off, too high in 8, which misses, and is no better than guessing one value for all (rev-vdW-DF2 was 4.0 decades off, too high in 8, and misses). About half of those references are our estimates from the dose that saturates a face, whereas the calculation is for its best site. The 12 chances that H₂ or CH₄ reacts at a collision with a metal were 1.6 decades off, too high in 12, which passes (rev-vdW-DF2 was 1.0 decades off, too high in 10, and passes). The 43 full layers' densities were 27% off, which misses. On metals the outcome was right for 42 of 43 molecules that react on heating, and 18 of 27 that leave whole, which misses. Another 5 of its slowest cases hadn't ended. No rate was checked for a precursor of Mo, Ru or Hf, on a native oxide, or for any precursor on a layer.", "definitions": "Energies are electronic ones, in eV, with no zero-point term. A binding energy, a top and a reaction energy count from the surface and the molecule apart, and are negative where they lie lower. A reaction's top is its highest saddle, or what stands in for one, and its products may lie higher still. Its barrier is that top above the whole molecule's bound state, as it's given. No barrier was searched between that state and the gas or a path's start, so the desorption barrier is taken as the binding's size. A reaction's values are those of the site where its path was followed, and its product may lie lower at another. A table of the fastest reaction's rates takes each method's own fastest at each temperature. But on a layer each reaction's way in from the gas was followed too, and gives the top where it's the harder step. A layer's loss counts from the intact layer, with any co-reactant apart. It's that of one of the better-held molecules, so a weaker one may go sooner, and the last ones later. A method that has no value for it is given r²SCAN+rVV10's in the fates. Those and the uptakes are a freshly dosed layer's, before any co-reactant. A star marks what is bound to the surface, and ·H a molecule or ligand that has taken up a hydrogen.", "rates": {"about": "Rates are by transition-state theory, from each named method's energies on r²SCAN+rVV10's structures, with a value for each temperature. The spread is the range of the methods' logarithms. rev-vdW-DF2 and optB88-vdW are close kin, so their agreement shows little. Gases are ideal, with their translation, rigid rotation, symmetry number and spin. Calculated vibrations are r²SCAN+rVV10's harmonic ones, of the whole molecule and of the surface's light atoms that it engages. A small imaginary one counts as real, and any under 50 cm⁻¹ is raised to that. Estimated vibrations come from a rule of ours, which turns a gas's rigid motions into soft vibrations and is fitted to calculated ones, so their prefactors are only typical ones. On 919 calculated states, most of them outside that fit, it misses the free energy's thermal part by 12% on average (about 13-fold in a rate at 280 °C), and by far more with bulky ligands, so it's shifted to match a like calculated state where there is one. For a bulky precursor that is bonded or reacting on an insulator's layer, that shift instead comes from fits of ours to how tightly its structure is held, made on about 4,000 calculated states. With each face left out in turn, they miss those states' thermal part by 5% on average (about threefold in a rate at 250 °C). They're less sure in the most crowded states, and at a top that is no saddle. On a conductor's layer the same fits are used, and are less sure, since they were made on insulators. They're corrected there by half of their mean miss on the clean face, for that precursor or else for others. Every site is taken to cover 0.2 nm², to match the calculated one, to ignore its neighbours and to trap each molecule that strikes it while it's empty. Desorption follows from that by detailed balance. “At once” marks a constant over kT/h, about 10¹³ s⁻¹, where this theory fails and no spread is given. A reaction's rate is how fast an unreacted site is converted for good, if that were its only reaction. A product can fall back until its by-product leaves, or until a further step uses it up, which is assumed to take a second. Only the time that a site spends unreacted is counted, so a rate can exceed that step's. A reaction with no barrier, whose product lies below the bound molecule, is taken straight from the gas, with no wait as that molecule, so its rate is an upper limit. A layer's group that leaves as a molecule counts as lost only once it's in the gas. An H atom that splits off an arriving molecule on a metal is assumed not to return. The rate includes the wait for a molecule, so it can't exceed the collisions, and methods that all reach that limit may still differ on the barrier. Tunnelling, other conformers and a weakly bound molecule's free gliding are left out, so the spread isn't the whole error. These are single steps on an ideal face, and not rates of growth.", "celsius": [150, 250, 350], "pressures_Pa": {"precursor": 10, "inhibitor": 100, "co-reactant": 100}}, "surfaces": {"W(110)": {"is": "bare W(110)", "work_function_eV": {"r²SCAN+rVV10": 4.99}}, "hydroxylated SiC": {"is": "4H-SiC(0001), with one OH on each top Si atom", "note": "The full, ordered layer is an idealised ending. It ends on a hexagonally stacked bilayer, which is one of this polytype's two sorts of terrace.", "slab's_band_edges_from_the_vacuum_eV": {"r²SCAN+rVV10": {"highest_filled": -5.78, "lowest_empty": -3.0}, "HSE06-D3(BJ)": {"highest_filled": -6.28, "lowest_empty": -2.91}}}}, "precursor_on_the_clean_surfaces": {"W(110)": {"cell": "1.13 nm², 64 atoms before the gas, 3×3 k-points and 510 eV", "whole_molecule": {"held_by": "3 bonds between its Hf and the face's W and 3 bonds between its N and the face's W", "shortest_distances_Å": {"its Hf to the face's W": 2.97, "its N to the face's W": 2.3}, "its_most_stretched_bond": "Hf–N, by 7%", "bader_charge_of_the_bound_molecule_e": -0.37, "binding_energy_eV": {"r²SCAN+rVV10": -4.02, "rev-vdW-DF2": -3.41, "optB88-vdW": -3.36, "spread": "0.66 eV (16%)"}, "vibrations": "calculated", "desorption": {"log10_prefactor_per_second_at_250_C": 23.8, "log10_rate_constant_per_second": {"r²SCAN+rVV10": [-23.7, -14.6, -8.5], "rev-vdW-DF2": [-16.6, -8.8, -3.6], "optB88-vdW": [-15.9, -8.3, -3.2], "spread": [7.8, 6.3, 5.3]}}}, "fastest_reaction_by_r²SCAN+rVV10_at_250_C": {"equation": "Hf(NMe₂)₄ → C₈H₂₃HfN₄* + H*, by C–H scission", "sort": "scission of one of its C–H bonds", "lengths_at_its_top_Å": {"C–H, parting": 1.48}, "bader_charge_of_the_gas's_atoms_at_its_end_e": -1.24, "barrier_eV": {"r²SCAN+rVV10": 0.4, "rev-vdW-DF2": 0.37, "optB88-vdW": 0.44, "spread": "0.07 eV (18%)"}, "vibrations": "calculated", "log10_prefactor_per_second_at_250_C": 13.2}, "other_reactions": [{"equation": "Hf(NMe₂)₄ → Hf(NMe₂)₃* + NMe₂*", "doubts": ["Some of these results are doubtful; see the notes after them."], "notes_on_the_results": {"doubts": ["At 250 °C its product mostly falls back.", "One of its bonds parts where no saddle was located, so its saddle is that of another stage."]}}]}, "hydroxylated SiC": {"cell": "0.98 nm², 132 atoms before the gas, 1×1 k-points and 540 eV", "whole_molecule": {"held_by": "3 hydrogen bonds between its N and the face's H", "shortest_distances_Å": {"its N to the face's H": 1.66}, "its_most_stretched_bond": "Hf–N, by 4%", "bader_charge_of_the_bound_molecule_e": 0.14, "binding_energy_eV": {"r²SCAN+rVV10": -0.9, "rev-vdW-DF2": -0.68, "optB88-vdW": -1.07, "HSE06-D3(BJ)": -0.85, "ωB97M-V": -0.92, "spread": "0.39 eV (43%)"}, "vibrations": "calculated", "desorption": {"log10_rate_constant_per_second": {"r²SCAN+rVV10": [12.4, "at once", "at once"], "rev-vdW-DF2": ["at once", "at once", "at once"], "optB88-vdW": [10.3, 12.6, "at once"], "HSE06-D3(BJ)": ["at once", "at once", "at once"], "ωB97M-V": [12.0, "at once", "at once"]}}}, "fastest_reaction_by_r²SCAN+rVV10_at_250_C": {"equation": "O–H* + Hf(NMe₂)₄ → O–Hf(NMe₂)₃* + HNMe₂, with further changes of bonds", "doubts": ["Some of these results are doubtful; see the notes after them."], "sort": "exchange of its NMe₂ with the face's O–H", "reaction_energy_with_the_by_product_in_the_gas_eV": {"r²SCAN+rVV10": -1.22, "rev-vdW-DF2": -1.03, "optB88-vdW": -1.32, "HSE06-D3(BJ)": -1.21, "ωB97M-V": -1.34, "spread": "0.31 eV (25%)"}, "the_same_with_the_product_settled_to_a_lower_form_which_the_rates_do_not_use_eV": {"r²SCAN+rVV10": -3.14, "rev-vdW-DF2": -2.78, "optB88-vdW": -3.11, "HSE06-D3(BJ)": -3.15, "ωB97M-V": -3.38, "spread": "0.60 eV (19%)"}, "vibrations": "calculated", "notes_on_the_results": {"doubts": ["No barrier was found on the path to its product, so its rate is an upper limit.", "A neighbouring proton served, and at the path's end its group hasn't got the reacting group's own in return.", "Bonds other than its own changed too, and the energies include that."]}}}}, "inhibitor_on_the_clean_surfaces": {"W(110)": {"cell": "1.13 nm², 64 atoms before the gas, 3×3 k-points and 510 eV", "whole_molecule": {"held_by": "1 bond between its N and the face's W", "shortest_distances_Å": {"its N to the face's W": 2.41}, "its_most_stretched_bond": "Si–N, by 6%", "bader_charge_of_the_bound_molecule_e": -0.08, "binding_energy_eV": {"r²SCAN+rVV10": -1.38, "rev-vdW-DF2": -1.11, "optB88-vdW": -1.14, "spread": "0.27 eV (20%)"}, "vibrations": "calculated", "desorption": {"log10_prefactor_per_second_at_250_C": 19.1, "log10_rate_constant_per_second": {"r²SCAN+rVV10": [3.1, 6.2, 8.3], "rev-vdW-DF2": [6.4, 8.8, 10.5], "optB88-vdW": [6.1, 8.6, 10.2], "spread": [3.3, 2.6, 2.2]}}}, "fastest_reaction_by_r²SCAN+rVV10_at_250_C": {"equation": "SiMe₃(NMe₂) → C₅H₁₄NSi* + H*, by C–H scission", "doubts": ["Some of these results are doubtful; see the notes after them."], "sort": "scission of one of its C–H bonds", "lengths_at_its_top_Å": {"C–H, parting": 1.39}, "bader_charge_of_the_gas's_atoms_at_its_end_e": -1.13, "barrier_eV": {"r²SCAN+rVV10": 0.32, "rev-vdW-DF2": 0.34, "optB88-vdW": 0.43, "spread": "0.11 eV (34%)"}, "vibrations": "calculated", "log10_prefactor_per_second_at_250_C": 12.1, "notes_on_the_results": {"doubts": ["Its reaction energy is that of a lower form of the product, to which no way was calculated."]}}, "log10_rate_of_the_fastest_reaction_per_site_per_second": {"r²SCAN+rVV10": [5.4, 5.3, 5.3], "rev-vdW-DF2": [5.4, 5.3, 4.8], "optB88-vdW": [5.4, 5.2, 4.4], "spread": [0.0, 0.1, 0.9]}, "other_reactions": [{"equation": "SiMe₃(NMe₂) → SiMe₃* + NMe₂*", "doubts": ["Some of these results are doubtful; see the notes after them."], "notes_on_the_results": {"doubts": ["No path was found.", "On its path the molecule comes near its periodic image, so the values include that contact."]}}]}, "hydroxylated SiC": {"cell": "0.98 nm², 132 atoms before the gas, 1×1 k-points and 540 eV", "whole_molecule": {"held_by": "1 hydrogen bond between its N and the face's H", "shortest_distances_Å": {"its N to the face's H": 2.0}, "bader_charge_of_the_bound_molecule_e": 0.05, "binding_energy_eV": {"r²SCAN+rVV10": -0.64, "rev-vdW-DF2": -0.55, "optB88-vdW": -0.77, "HSE06-D3(BJ)": -0.63, "ωB97M-V": -0.68, "spread": "0.22 eV (34%)"}, "vibrations": "calculated", "desorption": {"log10_prefactor_per_second_at_250_C": 17.9, "log10_rate_constant_per_second": {"r²SCAN+rVV10": [11.5, 12.7, "at once"], "rev-vdW-DF2": [12.5, "at once", "at once"], "optB88-vdW": [9.9, 11.4, 12.4], "HSE06-D3(BJ)": [11.6, 12.8, "at once"], "ωB97M-V": [10.9, 12.3, "at once"], "spread": [2.6, null, null]}}}, "fastest_reaction_by_r²SCAN+rVV10_at_250_C": {"equation": "O–H* + SiMe₃(NMe₂) → O–SiMe₃* + HNMe₂", "doubts": ["Some of these results are doubtful; see the notes after them."], "sort": "exchange of its NMe₂ with the face's O–H", "lengths_at_its_top_Å": {"O–H, parting": 1.88, "H–N, forming": 1.02, "Si–O, forming": 1.87}, "barrier_eV": {"r²SCAN+rVV10": 1.6, "rev-vdW-DF2": 1.62, "optB88-vdW": 1.62, "HSE06-D3(BJ)": 1.64, "ωB97M-V": 1.61, "spread": "0.04 eV (2%)"}, "top_eV": {"r²SCAN+rVV10": 0.96, "rev-vdW-DF2": 1.07, "optB88-vdW": 0.85, "HSE06-D3(BJ)": 1.01, "ωB97M-V": 0.92, "spread": "0.22 eV (23%)"}, "reaction_energy_with_the_by_product_in_the_gas_eV": {"r²SCAN+rVV10": -0.4, "rev-vdW-DF2": -0.27, "optB88-vdW": -0.43, "HSE06-D3(BJ)": -0.43, "ωB97M-V": -0.47, "spread": "0.20 eV (50%)"}, "desorption_barrier_of_the_by_product_eV": {"r²SCAN+rVV10": 0.39, "rev-vdW-DF2": 0.32, "optB88-vdW": 0.47, "HSE06-D3(BJ)": 0.36, "ωB97M-V": 0.42, "spread": "0.15 eV (38%)"}, "vibrations": "calculated", "log10_prefactor_per_second_at_250_C": 8.6, "notes_on_the_results": {"doubts": ["One of its bonds parts where no saddle was located, so its saddle is that of another stage."]}}, "log10_rate_of_the_fastest_reaction_per_site_per_second": {"r²SCAN+rVV10": [-17.7, -15.1, -13.4], "rev-vdW-DF2": [-19.0, -16.2, -14.2], "optB88-vdW": [-16.4, -14.1, -12.5], "HSE06-D3(BJ)": [-18.3, -15.6, -13.8], "ωB97M-V": [-17.3, -14.8, -13.1], "spread": [2.6, 2.1, 1.7]}}}, "inhibitor_layers": {"W(110)": {"form": "a layer of SiC₅H₁₄N from SiMe₃(NMe₂), held by C–W and N–W bonds (SiMe₃(NMe₂) → SiC₅H₁₄N* + ½ H₂)", "molecules_in_the_cell": 3, "molecules_per_nm2": 2.0, "height_Å": 5.4, "bonds_to_the_face": {"Si–W": {"for_each_molecule": 0.3, "mean_Å": 3.18}, "C–W": {"for_each_molecule": 2.3, "mean_Å": 2.36}, "N–W": {"for_each_molecule": 1.0, "mean_Å": 2.4}}, "share_of_the_face_hidden_from_above": 0.84, "widest_opening_from_above_Å": 1.4, "widest_opening_with_one_missing_Å": 7.0, "energy_of_adding_the_first_eV": {"r²SCAN+rVV10": -1.63, "rev-vdW-DF2": -1.39, "optB88-vdW": -1.34, "spread": "0.29 eV (18%)"}, "loss_by_heat": {"equation": "C₅H₁₄NSi* → CH₂* + C₄H₁₂NSi*", "doubts": ["Only the scission of one of each molecule's Si–C bonds was searched. Its other bonds may part far sooner.", "Some of these results are doubtful; see the notes after them."], "vibrations": "calculated and estimated", "log10_rate_of_crossing_its_top_per_molecule_per_second": {"r²SCAN+rVV10": [10.7, 11.0, 11.3], "rev-vdW-DF2": [10.5, 10.9, 11.1], "optB88-vdW": [9.7, 10.2, 10.6], "spread": [1.0, 0.8, 0.7]}, "notes_on_the_results": {"doubts": ["By r²SCAN+rVV10 at 250 °C its product mostly falls back, so its rate of crossing is an upper limit on its decomposing by this path.", "In C₅H₁₄NSi* → CH₂* + C₄H₁₂NSi* nothing was followed to the gas. Its products lie where the path ended, which may be far above their lowest places. So the molecule may decompose nearly as fast as it crosses that top."]}}, "loss_by_H₂O": {"equation": "C₅H₁₄NSi* + H₂O → SiMe₃(NMe₂) + OH*", "doubts": ["Some of these results are doubtful; see the notes after them."], "reaction_energy_with_the_by_product_in_the_gas_eV": {"r²SCAN+rVV10": 0.43, "rev-vdW-DF2": 0.32, "optB88-vdW": 0.3, "spread": "0.13 eV (30%)"}, "the_same_with_the_product_settled_to_a_lower_form_which_the_rates_do_not_use_eV": {"r²SCAN+rVV10": 0.1, "rev-vdW-DF2": 0.02, "optB88-vdW": 0.02, "spread": "0.08 eV (80%)"}, "vibrations": "calculated", "log10_rate_per_molecule_per_second": {"r²SCAN+rVV10": [-1.4, -0.8, -0.4], "rev-vdW-DF2": [-1.6, -1.0, -0.5], "optB88-vdW": [-0.6, -0.1, 0.2], "spread": [1.0, 0.9, 0.7]}, "notes_on_the_results": {"doubts": ["The layer is crowded, in that its weakest molecule gains 0.3 eV less than a lone one in r²SCAN+rVV10. Any one molecule's loss can relieve that, so a fast loss may only thin the layer."]}}}, "hydroxylated SiC": {"no_layer": "No layer was built, since by r²SCAN+rVV10 the whole molecule leaves within a second even at 100 °C, and no reaction that was found would leave a lasting product within an hour at 1 kPa and up to 400 °C."}}, "precursor_on_a_layer_with_one_molecule_missing": {"W(110)": {"note": "These take the layer as given, though r²SCAN+rVV10 doesn't show it to stay at 150 or 250 or 350 °C.", "cell": "1.48 nm², with 126 atoms in the slab and its layer, 2×2 k-points and a cutoff of 510 eV", "not_searched": ["No further reaction was searched, since in the learned potential the precursor reacts freely with the face itself."], "whole_molecule": {"held_by": "bonding of its Hf to the face's W and bonding of its N to the face's W", "shortest_distances_Å": {"its Hf to the face's W": 2.97}, "height_of_its_Hf_above_the_undisturbed_layer's_highest_heavy_atom_Å": -2.2, "bader_charge_of_the_bound_molecule_e": -0.47, "binding_energy_eV": {"r²SCAN+rVV10": -2.35, "rev-vdW-DF2": -1.78, "optB88-vdW": -1.86, "spread": "0.57 eV (24%)"}, "vibrations": "estimated", "desorption": {"log10_prefactor_per_second_at_250_C": 25.2, "log10_rate_constant_per_second": {"r²SCAN+rVV10": [-2.1, 3.1, 6.6], "rev-vdW-DF2": [4.7, 8.7, 11.3], "optB88-vdW": [3.8, 7.9, 10.7], "spread": [6.8, 5.6, 4.7]}}}, "fastest_reaction_by_r²SCAN+rVV10_at_250_C": {"equation": "Hf(NMe₂)₄ → C₈H₂₃HfN₄* + H*, by C–H scission", "doubts": ["Some of these results are doubtful; see the notes after them."], "sort": "scission of one of its C–H bonds", "lengths_at_its_top_Å": {"C–H, parting": 1.37}, "barrier_eV": {"r²SCAN+rVV10": 0.35, "rev-vdW-DF2": 0.31, "optB88-vdW": 0.34, "spread": "0.04 eV (11%)"}, "vibrations": "estimated", "log10_prefactor_per_second_at_250_C": 13.7, "notes_on_the_results": {"doubts": ["Its saddle wasn't followed down to the reactants and the products."]}}, "log10_rate_of_the_fastest_reaction_per_site_per_second": {"r²SCAN+rVV10": [4.1, 4.1, 4.0], "rev-vdW-DF2": [4.1, 4.1, 3.8], "optB88-vdW": [4.1, 4.1, 4.0], "spread": [0.0, 0.0, 0.2]}}}, "comparison": {"about": "These are calculated steps on ideal slabs, and no forecast of whether or where a film grows, even where the methods agree. A rule that we built on such steps called 22 of 50 published cases of selective deposition rightly (44%), where always saying “no selectivity” gets 25. What follows comes from the same states as the rates above. The precursor's uptake is how often an empty site gains it for at least a second. Where the bound molecule stays that long, every collision is assumed to count, less any that a calculated saddle before that state turns back. Otherwise it's the collisions times the chance of its likeliest reaction that leaves its central atom there. It has a range where a product can fall back or carry that atom off, or where the whole molecule, if it ignored its neighbours, would fill most sites but leaves within a second, as the further step that uses that state up takes a second or no time. Where r²SCAN+rVV10 has a by-product leave within that second, its calculated exit is the further step, and gives no range. By our own criterion the inhibitor stays where a lone molecule takes the layer's form within 100 s at 100 Pa, and then can't return to the gas within a second. A form that loses an H to a metal, or an acidic one to a bare metallic nitride's N or a metal's adsorbed O (whose hop to the metal is assumed), stays instead unless it's over 0.2 eV uphill in free energy, with that H adsorbed or gone as H₂ at 0.1 Pa, and always where we lack the H's energy. The layer is then taken to be complete, unless heat removes one of its molecules, or takes one over the top of a scission on a metal (other than a β hydrogen's), within a second, which may only thin it, and the precursor then has no rate. Nor has it where a form that wouldn't last crosses such a top, or loses one of two fragments other than H, sooner than it returns to the gas. Otherwise, where no form stays the surface is taken to be clean, though a few molecules may still break there, and where only another form does, whose layer wasn't calculated, the precursor has no rate. A layer is full by our own cut-off on what a further molecule gains, and a missing molecule's site is as it was before the inhibitor came. Further bonds, cross-links and reactions of a molecule's leftover ligands are left out, and only a few sorts of loss were searched. A form that has given off a by-product is assumed not to return, though on a hydroxylated oxide it might, by taking a neighbouring OH's proton.", "the_inhibitor's_fate": {"W(110)": {"note": "These leave out a possible way of decomposing, which wasn't searched.", "r²SCAN+rVV10": ["thins or decomposes", "thins or decomposes", "thins or decomposes"], "rev-vdW-DF2": ["thins or decomposes", "thins or decomposes", "thins or decomposes"], "optB88-vdW": ["thins or decomposes", "thins or decomposes", "thins or decomposes"]}, "hydroxylated SiC": {"r²SCAN+rVV10": ["reacts too slowly to stay", "reacts too slowly to stay", "reacts too slowly to stay"], "rev-vdW-DF2": ["reacts too slowly to stay", "reacts too slowly to stay", "reacts too slowly to stay"], "optB88-vdW": ["reacts too slowly to stay", "reacts too slowly to stay", "reacts too slowly to stay"], "HSE06-D3(BJ)": ["reacts too slowly to stay", "reacts too slowly to stay", "reacts too slowly to stay"], "ωB97M-V": ["reacts too slowly to stay", "reacts too slowly to stay", "reacts too slowly to stay"]}}, "log10_of_the_precursor's_uptake_on_W(110)_over_that_on_hydroxylated SiC": {"without the inhibitor": {"r²SCAN+rVV10": [0.0, 0.4, 2.0], "rev-vdW-DF2": [1.1, 3.1, 4.4], "optB88-vdW": [0.0, 0.0, 1.0], "spread": [1.1, 3.1, 3.4]}}, "at_250_C": {"the inhibitor": "By r²SCAN+rVV10, on W(110) the inhibitor thins or decomposes, and on hydroxylated SiC it reacts too slowly to stay. On W(110) heat breaks up a better-held molecule of the layer in very roughly 10^-11 s (C₅H₁₄NSi* → CH₂* + C₄H₁₂NSi*, -0.3 eV), though its fragments may rejoin. What that leaves can differ from the calculated gap. On W(110) H₂O removes a better-held molecule of the layer in about 10^1 s (C₅H₁₄NSi* + H₂O → SiMe₃(NMe₂) + OH*, +0.4 eV), which may only thin it, as it's crowded. What that leaves can differ from the calculated gap.", "without the inhibitor": "By r²SCAN+rVV10, on W(110) the precursor binds by 4.0 eV and stays, and is assumed to be taken up at every collision, which is an upper limit, as any barrier on its way in is left out. On hydroxylated SiC the precursor is taken up by reacting (O–H* + Hf(NMe₂)₄ → O–Hf(NMe₂)₃* + HNMe₂, with further changes of bonds), at about 10^4 s⁻¹. On hydroxylated SiC DFT didn't search for a barrier on the way to that path's start, so the rate may be too high. Its calculated uptake is within tenfold on the two by r²SCAN+rVV10 and optB88-vdW, but at least tenfold faster on W(110) by rev-vdW-DF2. It's over 1 s⁻¹ on both by all 3 methods."}}, "run_times": {"about": "Measured hours of all the calculations that this pair draws on, most of which other records share. A card is a GPU.", "programs": ["dft", "dft", "PET-MAD-S 1.6.0", "simple-dftd3 1.7"], "r²SCAN+rVV10": {"core_hours": 1429.49}, "rev-vdW-DF2": {"core_hours": 103.39}, "optB88-vdW": {"core_hours": 105.82}, "HSE06-D3(BJ)": {"core_hours": 7.09, "card_hours": 0.01}, "ωB97M-V": {"core_hours": 52.7, "card_hours": 0.02}, "searches, and other runs": {"core_hours": 379.98, "card_hours": 0.17}}}